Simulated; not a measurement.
{"formula": "Cu8SiSe6", "space_group": "Pmn2_1", "property": "point defect", "of": {"defect": "Mg on Cu's site", "site": ["Cu", "2a", 0, 0.0866, 0]}, "method": {"name": "r²SCAN supercell at one k-point, searched from several starting structures in PBEsol, corrected for its size, and set against HSE06's band edges", "program": "VASP 6.6.1, with our DFT code for the band edges and the permittivity, and pydefect 0.10.1 for the correction"}, "notes": ["Only the nearest neighbours are listed, so longer bonds may be left out.", "The remaining notes are on the crystal's structure and ground state.", "r²SCAN puts Cu's and Ag's filled d levels too high, so such a compound's gap is typically 0.6 to 1.1 eV too narrow, and can close."], "caution": "Some of these results are doubtful; see the notes after them.", "structure": {"cell": {"a": 7.23, "b": 7.201, "c": 10.213}, "sites": [["Cu", "2a", 0, 0.0866, 0], ["Cu", "2a", 0, 0.2516, 0.442], ["Cu", "4b", 0.2176, 0.601, 0.8134], ["Cu", "4b", 0.1886, 0.6492, 0.1274], ["Cu", "4b", 0.1868, 0.0032, 0.2069], ["Si", "2a", 0, 0.7547, 0.4762], ["Se", "2a", 0, 0.2838, 0.207], ["Se", "2a", 0, 0.5035, 0.6096], ["Se", "2a", 0, 0.7589, 0.9555], ["Se", "2a", 0, 1.0077, 0.6029], ["Se", "4b", 0.2396, 0.2519, 0.8557]], "relaxed_in": "r²SCAN", "starting_structure": "a measured one from the Crystallography Open Database"}, "values": {"host_band_gap_eV": 1.29, "stable_charges": [1, 0], "transition_levels": [{"charges": "+1/0", "above_valence_band_eV": 1.28, "below_conduction_band_eV": 0.01, "kind": "shallow donor"}], "formation_energy_with_fermi_level_at_valence_band_top_eV": {"+1": 0.19, "0": 1.48}, "formation_energy_with_fermi_level_in_mid_gap_eV": 0.84, "growth_for_these_energies": {"favours_the_defect": "most", "chemical_potentials_from_elements_at_0_K_eV": {"Mg": -2.47, "Cu": 0.0}, "in_equilibrium_with": ["the phases into which the crystal would decompose, in its place", "elemental Cu", "solid Cu₃Se₂ from the Materials Project", "solid MgSe from the Materials Project"]}}, "ground_state": {"method": "r²SCAN", "program": "our DFT code", "energy_above_hull_meV_per_atom": 74, "magnetic_order": "none"}, "notes_on_the_results": {"notes": ["By its imaginary polar vibration the perfect crystal would distort at 0 K, and these numbers are for the undistorted form.", "Charges from +1 to −1 were calculated, in a supercell of 60 atoms whose images lie 10.2 Å apart. There, at one mean-value k-point, away from Γ, VASP relaxed twelve defect structures with PBEsol, and then, with r²SCAN, the best at each charge that the defect held. A relaxation stops, often at its first step in the second functional, once it is predicted to gain under 4 meV more in the first or 8 meV in the second, and that gain is counted. One that runs out of steps may have up to 50 meV left. The size correction (after Kumagai and Oba) uses a static permittivity taken as 16.4 to 18.5 by axis. In our DFT code's perturbation theory with r²SCAN a polar vibration is imaginary, at 25i cm⁻¹, so the crystal has no static permittivity of its own, and that vibration is taken as real and very soft. Of three sites it is on the one that is lowest at a charge of +1, by 0.03 and 0.15 eV in PBEsol. Its other charges were started only there, and on another site its levels may differ. Of the five sites that Cu has, only three were calculated.", "Aligned by the mean electrostatic potential, HSE06's valence-band top lies 0.61 eV below r²SCAN's, and its conduction-band bottom 0.09 eV above r²SCAN's, whose gap is 0.59 eV with the supercell's settings. Unless it is said below, a deep level stays put while those edges move, so its depth changes by that edge's shift.", "The level (+1/0) is shallow: no deeper state of its electron was found by a search that began in PBEsol, and a hydrogen-like model with a calculated band mass of 0.19 free-electron masses binds it by under 0.01 eV.", "At a charge of +1, it has 4 Se at 2.55 to 2.70 Å and 2 Cu at 2.91 Å, where Cu had 4 Se at 2.40 to 2.57 Å and 2 Cu at 2.58 Å.", "These energies put the crystal 74 meV per atom above its competing phases of other formulas, so it is taken as level with them, which narrows the chemical potentials' range or fixes them.", "At a charge of −1 the extra electrons spread widely from each of the search's usual starting structures that settled in PBEsol, whose conduction band lies too low. So four distorted starting structures were relaxed again at a k-point where that band lies 0.33 eV higher. The lowest structure that kept those electrons localised gave no such state back at the usual k-point, with its atoms held. A DX centre isn't ruled out.", "No growth is in equilibrium with so unstable a crystal. Its own atoms' chemical potentials are on average 0.07 eV higher than those that are used, and one element's may be many times that, which would shift the formation energies, but not the levels."], "on_the_method": {"known_error": "Twenty donors' levels were 0.15 eV from measured ones on average, but the seven deeper than 0.1 eV were 0.4 off and the worst 1.4; formation energies were 0.5 eV off for Schottky and Frenkel pairs, nearly all in halides, and a like calculation of neutral oxygen vacancies was 0.8 eV off."}}, "run_times": {"this_property": ["Our DFT code, r²SCAN single point (30 atoms, 24 k-points): 47 s on 4 vCPUs (AMD EPYC).", "Our DFT code, HSE06 single point with band energies (30 atoms, 36 k-points, bands at 2 k-points): 11 min on 32 vCPUs (AMD EPYC).", "Our DFT code, r²SCAN single point with band energies (30 atoms, 32 k-points, bands at 4 k-points): 61 s on 4 vCPUs (AMD EPYC).", "Our DFT code, r²SCAN DFPT Γ-point phonons, permittivity and Born charges with their ground state (30 atoms, 72 k-points, further k-points of its own for the field's response): 12 min on 16 vCPUs (AMD EPYC).", "Our DFT code, r²SCAN DFPT Γ-point phonons with their ground state (30 atoms, 280 k-points): 26 min on 16 vCPUs (AMD EPYC).", "pydefect, finite-size charge corrections, 12 runs: 2 to 3 s each on 4 vCPUs, summing to 26 s.", "Its runs, timed or not, include those on the perfect crystal, and any on an element, but not those behind its hull of competing phases."]}}